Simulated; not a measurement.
{"material": "amorphous Si₈₄Al₁₆ oxide", "family": "silicate glasses and oxynitrides", "design": {"base": "Si", "second": "Al", "second_percent": 16, "third": null, "third_percent": 0, "fourth": null, "fourth_percent": 0, "nitrogen": 0}, "nominal_atomic_percent": {"Al": 5.48, "O": 65.75, "Si": 28.77}, "method": "One cell of this glass, which learned potentials quenched from the melt and DFT then relaxed. One cell's values scatter about the glass's. Springs kept the hot anions from pairing. So fast a quench leaves more disorder than a real glass has, and the composition may really crystallise or unmix. VASP then calculated the cells in r²SCAN+rVV10 at one k-point, without spin. A cell counts as relaxed if no force is over 0.15 eV/Å. A learned potential proposes how the ions follow a strain or a field, and directions in which it slides are pinned. That can leave one cell's modulus a fifth too high. The moduli are Voigt's averages, an upper bound. Neighbours are counted within 1.32 times the cation's usual distance to its three nearest anions, and their means are over the cations. The mean bond length averages each kind of bond's median. The formation energy is from the elements' crystals and molecules, whose runs had their own cutoff and k-meshes, with no correction. The electrons' responses are plain r²SCAN's. The spectrum is of independent electrons on a finer mesh, with the empty bands raised by HSE06's shift. Tauc's line is fitted where α is 30,000 to 200,000 per cm, and no gap is given where it ends well below the cells' lowest transitions. The index is at 633 nm, from ε∞ in a finite field, with that spectrum's dispersion.", "check_against_measurements": {"summary": "Against measurements on dense films and bulk glasses of oxides and oxynitrides, this method's mean error, and its root-mean-square error in a change, were: density 1% low and 5% (45 cases); Young's modulus 18% low and 21% (29 cases); index 1% high and 3% (34 cases); dielectric constant κ 3% low and 37% (76 cases); Tauc gap 13% low and 23% (31 cases, and 1 with no value). Over amorphous materials of all sorts, they were 1% high and 2% for 50 bond lengths, and 1% high and 13% for 53 coordination numbers. No formation energy or thermal conductivity was compared.", "properties": {"density": {"bar": "met", "least_change_taken_as_resolved": "12%"}, "Young's modulus": {"bar": "missed, with an error in a change of 21% (23% among films), against a bar of 11% and 64% for predicting no change", "least_change_taken_as_resolved": "26%"}, "refractive index": {"bar": "missed, with an error in a change of 4.1% among films, against a bar of 3.5% and 19% for predicting no change", "least_change_taken_as_resolved": "7%"}, "dielectric constant κ": {"bar": "missed, with an error in a change of 37% (45% among films), against a bar of 15% and 90% for predicting no change", "least_change_taken_as_resolved": "57%"}, "Tauc gap": {"bar": "missed, with an error in a change of 23%, against a bar of 9% and 39% for predicting no change", "least_change_taken_as_resolved": "26%"}, "mean bond length": {"bar": "missed, with an error in a change of 2.7% among films, against a bar of 2% and 22% for predicting no change", "least_change_taken_as_resolved": "4%"}, "mean coordination number": {"bar": "missed, with an error in a change of 13% (15% among films), against a bar of 10% and 69% for predicting no change", "least_change_taken_as_resolved": "17%"}}}, "atoms_in_the_cell": {"Al": 6, "O": 67, "Si": 29}, "density_g_per_cm3": 2.346, "youngs_modulus_gpa": 67.082, "mean_coordination": 4.029, "mean_bond_length_angstrom": 1.643, "formation_energy_ev_per_atom": -2.986, "static_dielectric_constant": 4.341, "refractive_index": 1.495, "tauc_gap_ev": 7.077, "bulk_modulus_gpa": 34.581, "shear_modulus_gpa": 28.505, "electronic_dielectric_constant": 2.212, "hse06_gap_between_levels_at_gamma_ev": 6.002, "failures": [], "structure_from_the_learned_potential": {"cubic_cell_side_angstrom": 11.38, "positions_angstrom": {"Al": [[3.091, 8.69, 2.623], [5.843, 10.218, 1.391], [4.794, 10.642, 10.107], [1.031, 3.083, 1.007], [6.771, 8.147, 11.187], [9.315, 0.069, 10.66]], "O": [[11.168, 0.516, 6.886], [10.954, 0.24, 11.377], [3.505, 9.988, 9.188], [8.877, 9.814, 10.823], [1.497, 1.592, 4.3], [5.618, 0.434, 9.18], [4.269, 6.102, 4.462], [1.276, 10.529, 5.148], [4.278, 11.37, 0.339], [1.262, 9.372, 10.38], [1.273, 9.886, 7.737], [10.961, 8.738, 3.435], [11.148, 6.118, 7.286], [2.536, 8.066, 4.164], [8.871, 7.195, 2.75], [1.425, 4.688, 0.773], [0.271, 2.634, 10.771], [5.866, 3.673, 3.24], [1.5, 7.301, 0.626], [8.964, 1.924, 6.746], [7.124, 8.832, 1.515], [4.157, 2.268, 10.39], [5.875, 9.664, 11.038], [4.358, 2.352, 1.609], [1.783, 9.904, 2.462], [1.988, 5.884, 5.655], [8.114, 1.139, 11.324], [5.583, 10.141, 5.179], [11.111, 6.326, 2.105], [10.342, 2.322, 4.578], [6.827, 3.275, 0.816], [6.143, 0.014, 2.72], [9.08, 3.434, 10.55], [9.553, 4.454, 6.006], [11.055, 0.029, 3.302], [1.229, 7.008, 9.348], [8.977, 7.124, 6.433], [9.606, 8.723, 8.495], [4.701, 2.563, 7.91], [11.066, 4.931, 9.634], [3.771, 7.342, 1.776], [3.065, 3.559, 6.142], [6.255, 4.889, 5.588], [4.631, 9.565, 2.649], [9.497, 0.408, 8.946], [4.698, 4.885, 1.303], [10.573, 7.795, 10.783], [8.003, 7.507, 10.195], [2.064, 1.57, 0.523], [6.273, 6.622, 2.537], [3.653, 0.09, 4.013], [7.761, 9.367, 6.577], [2.05, 5.764, 3.007], [6.7, 2.779, 9.663], [7.288, 8.593, 4.114], [3.123, 0.991, 6.339], [10.708, 2.661, 8.431], [1.581, 0.416, 9.563], [4.223, 5.76, 7.05], [5.627, 6.903, 11.367], [10.654, 6.419, 4.64], [10.453, 9.412, 6.206], [7.801, 2.967, 4.72], [0.101, 2.487, 2.272], [1.903, 4.854, 8.097], [5.861, 7.564, 6.058], [5.291, 2.356, 5.4]], "Si": [[7.375, 7.775, 2.744], [5.49, 3.548, 1.701], [2.438, 0.483, 4.968], [5.052, 6.465, 1.402], [0.812, 1.018, 10.827], [0.634, 5.73, 8.583], [0.016, 1.62, 3.598], [10.04, 1.318, 7.782], [1.247, 6.026, 1.626], [2.797, 5.023, 6.768], [6.602, 8.905, 5.528], [5.342, 1.995, 9.267], [10.085, 5.981, 6.085], [2.689, 6.48, 4.308], [10.507, 3.449, 9.816], [9.272, 8.461, 10.072], [10.396, 7.192, 3.245], [4.069, 2.343, 6.464], [9.184, 2.948, 5.511], [5.202, 6.111, 5.79], [0.525, 10.032, 3.415], [5.082, 10.741, 3.747], [1.943, 10.216, 9.185], [0.79, 7.853, 10.66], [9.175, 8.652, 6.956], [0.287, 10.399, 6.583], [7.682, 2.634, 10.964], [6.285, 3.484, 4.754], [3.774, 1.519, 0.38]]}}, "structure_relaxed_by_dft": {"cubic_cell_side_angstrom": 11.318, "positions_angstrom": {"Al": [[3.079, 8.666, 2.571], [5.827, 10.197, 1.334], [4.808, 10.587, 9.997], [1.052, 3.063, 0.993], [6.751, 8.101, 11.088], [9.23, 0.037, 10.604]], "O": [[11.096, 0.502, 6.837], [10.865, 0.23, 11.307], [3.506, 9.926, 9.11], [8.827, 9.709, 10.783], [1.49, 1.6, 4.233], [5.576, 0.476, 9.07], [4.269, 6.146, 4.505], [1.275, 10.481, 5.082], [4.308, 11.287, 0.332], [1.263, 9.323, 10.318], [1.282, 9.81, 7.663], [10.929, 8.67, 3.368], [11.073, 6.101, 7.274], [2.518, 8.08, 4.126], [8.833, 7.145, 2.707], [1.517, 4.652, 0.78], [0.291, 2.614, 10.706], [5.747, 3.719, 3.268], [1.512, 7.281, 0.663], [8.87, 1.893, 6.702], [7.069, 8.771, 1.495], [4.112, 2.253, 10.362], [5.912, 9.637, 10.915], [4.315, 2.311, 1.649], [1.784, 9.882, 2.384], [1.983, 5.931, 5.682], [8.0, 1.081, 11.261], [5.557, 10.099, 5.143], [11.07, 6.226, 2.091], [10.283, 2.312, 4.559], [6.787, 3.229, 0.88], [6.146, 0.035, 2.683], [9.03, 3.374, 10.545], [9.491, 4.423, 6.0], [10.974, 0.031, 3.263], [1.265, 6.943, 9.319], [8.9, 7.081, 6.399], [9.589, 8.674, 8.444], [4.607, 2.633, 7.891], [10.981, 4.904, 9.611], [3.757, 7.287, 1.782], [3.046, 3.575, 6.044], [6.228, 4.879, 5.616], [4.616, 9.537, 2.602], [9.413, 0.382, 8.897], [4.649, 4.835, 1.23], [10.535, 7.713, 10.733], [7.976, 7.406, 10.116], [2.047, 1.514, 0.539], [6.257, 6.525, 2.46], [3.653, 0.127, 3.972], [7.743, 9.362, 6.533], [2.061, 5.732, 3.047], [6.638, 2.809, 9.642], [7.203, 8.464, 4.107], [3.08, 1.0, 6.311], [10.624, 2.635, 8.386], [1.569, 0.413, 9.485], [4.195, 5.722, 7.09], [5.563, 6.894, 11.247], [10.601, 6.386, 4.623], [10.412, 9.332, 6.131], [7.751, 2.975, 4.655], [0.065, 2.494, 2.227], [1.86, 4.764, 8.062], [5.835, 7.558, 6.14], [5.28, 2.332, 5.407]], "Si": [[7.329, 7.7, 2.71], [5.429, 3.525, 1.725], [2.427, 0.499, 4.918], [5.017, 6.412, 1.342], [0.802, 0.99, 10.764], [0.624, 5.682, 8.558], [11.315, 1.623, 3.553], [9.957, 1.29, 7.731], [1.29, 5.979, 1.642], [2.771, 5.002, 6.754], [6.565, 8.867, 5.52], [5.284, 2.033, 9.216], [10.022, 5.947, 6.063], [2.687, 6.499, 4.326], [10.437, 3.414, 9.777], [9.241, 8.371, 10.012], [10.355, 7.127, 3.209], [4.025, 2.354, 6.431], [9.116, 2.929, 5.479], [5.183, 6.104, 5.848], [0.527, 9.984, 3.349], [5.076, 10.705, 3.705], [1.943, 10.152, 9.109], [0.814, 7.801, 10.618], [9.138, 8.608, 6.909], [0.296, 10.332, 6.514], [7.614, 2.602, 10.939], [6.238, 3.489, 4.756], [3.751, 1.484, 0.408]]}}, "run_times": ["melt and quench on the learned potential PET-MAD-S 1.6 (with VASP's single points, to correct its pressure), 3 runs (97 to 102 atoms): 5,120 to 5,776 s each on 4 vCPUs (AMD EPYC).", "r²SCAN+rVV10 relaxation in VASP, 6 runs (97 to 102 atoms): 259 to 537 s each on 16 vCPUs (AMD EPYC).", "r²SCAN response to a field in VASP, 4 runs (97 to 102 atoms): 745 to 1,587 s each on 16 vCPUs (AMD EPYC, Intel Xeon).", "r²SCAN+rVV10 force constants in VASP, 4 runs (97 to 102 atoms): 397 to 521 s each on 16 vCPUs (AMD EPYC).", "r²SCAN+rVV10 elastic constants in VASP, 6 runs (97 to 102 atoms): 585 to 1,030 s each on 16 vCPUs (AMD EPYC, Intel Xeon).", "HSE06 levels in VASP, 4 runs (97 to 102 atoms): 81 to 176 s each on 16 vCPUs (AMD EPYC, Intel Xeon).", "r²SCAN optical spectrum in VASP, 4 runs (97 to 102 atoms): 371 to 447 s each on 16 vCPUs (AMD EPYC, Intel Xeon).", "melt and quench on the learned potential PET-MAD-S 1.6, 3 runs (102 atoms): 3,906 to 7,763 s each on 4 vCPUs (AMD EPYC, Intel Xeon).", "r²SCAN response to a field in VASP (again, by damped steps, as the Born charges had missed their sum rule), 3 runs (97 to 102 atoms): 1,373 to 1,522 s each on 16 vCPUs (AMD EPYC)."]}